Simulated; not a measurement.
{"formula": "AuSbS", "space_group": "P2_13", "property": "optical response and colour of a metal", "method": {"name": "r²SCAN", "program": "dft", "known_error": "In our tests on 21 metals, its reflectance near 633 nm missed the measured one by 4 percentage points in the median, but by 19 to 28 in copper, TiN and AuAl₂, and in an earlier test by 38 in VN."}, "notes": ["The spectrum is that of independent particles, without local fields or spin–orbit coupling. The free electrons' damping isn't calculated, but taken as 0.1 eV. The transitions between bands are smeared by 0.1 eV, and their lifetimes, which would smooth peaks and dips, are left out.", "A reflectance is a flat surface's at normal incidence, and the colour is that of its mirror reflection in daylight. They and ε are means over polarisations. The film is free-standing and has that mean ε, and the sunlight is AM1.5G. The sphere is far smaller than the wavelength, and a value for a range is a mean over photon energy.", "r²SCAN puts the filled d bands of Au too high, so any transitions from them begin too low, in a true metal by some tenths of an eV.", "The lowest plasmon is taken as the first energy at which ε₁ rises through zero with an ε₂ under 2, or under 5 if that zero is sharp. The strongest peak of energy loss can lie far higher. Over 8 eV ε₁ often grazes zero, so the plasmon can be many eV wide, and another zero could have counted. Its energy hasn't been tested against measurement."], "values": {"unscreened_plasma_energy_of_free_electrons_eV": 3.07, "lowest_plasmon_eV": 16.62, "interband_onset_eV": null, "reflectance_percent": {"450 nm": 42, "550 nm": 40, "633 nm": 46, "650 nm": 49}, "permittivity_at_633_nm": {"ε1": -0.75, "ε2": 11}, "interband_ε2": {"0.5 eV": 26, "0.75 eV": 25, "1 eV": 36, "1.25 eV": 25, "1.5 eV": 24, "2 eV": 11, "3 eV": 11, "5 eV": 7.0}, "plasmonic_quality_−ε1/ε2_at_633_nm": 0.07, "colour_CIELAB": {"L*": 71, "a*": 2, "b*": 0, "C*": 2}, "sunlight_absorbed_by_an_opaque_piece_percent": 48, "daylight_through_a_10_nm_film_percent": 36, "absorption_of_a_small_sphere_in_water_um2_per_um3": {"400 to 700 nm": 18, "700 to 1350 nm": 5.9}, "mean_interband_ε2_from_800_to_2500_nm": 28}, "structure": {"cell": {"a": 6.512}, "sites": [["Au", "4a", 0.0053, 0.0053, 0.0053], ["Sb", "4a", 0.3836, 0.3836, 0.3836], ["S", "4a", 0.6012, 0.6012, 0.6012]], "relaxed_in": "r²SCAN", "starting_structure": "a calculated one from the Alexandria database"}, "ground_state": {"method": "r²SCAN", "program": "dft", "energy_above_hull_meV_per_atom": 103, "magnetic_order": "none"}, "notes_on_the_results": {"notes": ["The mean ε₁ first rises through zero at 0.64 eV, but with an ε₂ of 27 that is too damped to count as a plasmon. The lowest zero that is sharp, or has little loss, is the plasmon at 16.62 eV.", "Up to 8 eV, the mean ε₂ of the transitions between bands has local peaks of 36 at 1.0 eV and 14 at 3.6 eV. It is already over 1 at 0.3 eV, the lowest energy that is looked at, so no onset is given. A clear window, in which it stays under 1 just above the plasmon, is looked for only where the plasmon lies under 5 eV.", "Between 0.5 and 5 eV, a small sphere of it in water absorbs with its most prominent peak at 4.72 eV, where its cross-section for each volume is 64 μm² per μm³ and ε is −0.33 + 6.2i. The sphere's plasmon needs ε₁ near −3.5 and a small ε₂."]}, "run_times": {"this_property": ["r²SCAN single point with independent-particle optics (12 atoms, 250 k-points, 160 bands, k·p interpolation between the k-points): 2.0 min on 4 vCPUs (Intel Xeon)."]}}